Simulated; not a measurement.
{"series": "Ir(CO)* → Ir* + CO*, on the clean faces of conductors", "what_changes": "the face", "about": "These values are gathered from the members' own records, and the series may have further members that aren't given here. A pair of members is compared in the methods that have both. The methods disagree on it if two put it in opposite orders, each by more than any stated margin, and it's otherwise too close to tell if one is within that margin. Signs are counted likewise. A percentage is null where the mean size is within the margin. Agreement between methods doesn't show that they're right.", "quantities": [{"quantity": "the reaction's energy, in eV", "methods_and_checks": ["Plane-wave PAW DFT. rev-vdW-DF2 made the structures and vibrations, from starts that learned potentials proposed, and r²SCAN+rVV10, optB88-vdW and RPBE are single points on those structures. optB88-vdW is close kin to rev-vdW-DF2, so their agreement shows little, and RPBE has no dispersion, so it binds large fragments too weakly. A star marks what is adsorbed. Each fragment is alone in its cell on a clean face, where a film that grows is crowded and rough. Energies are electronic, with no zero-point energy unless they say so. Against 9 binding energies of H, O and small molecules on Ru, Rh and Ir, derived from measurements, the mean absolute error was 0.33 eV (29% of the mean size) in rev-vdW-DF2, 0.49 (43%) in r²SCAN+rVV10, 0.33 (29%) in optB88-vdW and 0.29 (25%) in RPBE. In rev-vdW-DF2, all of them were too strong. RPBE's error is mostly that of NH₃ and two alkanes, which it binds too weakly or not at all. In rev-vdW-DF2, 7 differences between them of over 0.2 eV (0.61 on average) were 25% off, and 100% had the right sign. So rev-vdW-DF2 missed our pass mark (0.2 eV and 25%, with differences under 50% off and 85% right in sign). Trends between faces are barely tested. No measured case had a halogen, a precursor or a large ligand, or was on Mo or a compound. In all 26 whole reactions that were checked against tabulated enthalpies (of metal halides, carbonyls and RuO₄), all four methods put the way from the gaseous precursor to the film too far uphill, by a mean 1.6 to 1.9 eV a molecule (47% to 57% of the mean size). Their spread doesn't show this error, and how it's shared among the steps is unknown."], "members": [{"member": "Ir(100)", "rev-vdW-DF2": -0.05, "r²SCAN+rVV10": -0.08, "optB88-vdW": -0.08, "RPBE": 0.03}, {"member": "Ir(111)", "rev-vdW-DF2": 0.11, "r²SCAN+rVV10": 0.08, "optB88-vdW": 0.12, "RPBE": 0.26}, {"member": "Ir(211)", "rev-vdW-DF2": -0.03, "r²SCAN+rVV10": -0.07, "optB88-vdW": -0.03, "RPBE": -0.01}, {"member": "IrAl(110)", "rev-vdW-DF2": 0.16, "r²SCAN+rVV10": 0.14, "optB88-vdW": 0.18, "RPBE": 0.21}, {"member": "IrSi(011)", "rev-vdW-DF2": 0.98, "r²SCAN+rVV10": 1.12, "optB88-vdW": 0.94, "RPBE": 1.11}], "agreement": {"margin": 0.05, "all methods but RPBE": {"on_each_member's_sign": {"agree": 3, "disagree": 0, "too_close_to_tell": 2}, "on_each_pair's_order": {"agree": 8, "disagree": 0, "too_close_to_tell": 2}}, "all methods": {"on_each_member's_sign": {"agree": 3, "disagree": 0, "too_close_to_tell": 2}, "on_each_pair's_order": {"agree": 8, "disagree": 0, "too_close_to_tell": 2}}, "r²SCAN+rVV10 against rev-vdW-DF2": {"on_each_member's_sign": {"agree": 3, "disagree": 0, "too_close_to_tell": 2}, "on_each_pair's_order": {"agree": 8, "disagree": 0, "too_close_to_tell": 2}, "mean_difference": 0.004, "mean_absolute_difference_as_percent_of_the_mean_size": 19.5, "mean_absolute_difference_in_changes_between_members_as_percent_of_their_mean_size": 16.4}, "optB88-vdW against rev-vdW-DF2": {"on_each_member's_sign": {"agree": 3, "disagree": 0, "too_close_to_tell": 2}, "on_each_pair's_order": {"agree": 8, "disagree": 0, "too_close_to_tell": 2}, "mean_difference": -0.008, "mean_absolute_difference_as_percent_of_the_mean_size": 7.5, "mean_absolute_difference_in_changes_between_members_as_percent_of_their_mean_size": 7.1}, "RPBE against rev-vdW-DF2": {"on_each_member's_sign": {"agree": 3, "disagree": 0, "too_close_to_tell": 2}, "on_each_pair's_order": {"agree": 8, "disagree": 0, "too_close_to_tell": 2}, "mean_difference": 0.086, "mean_absolute_difference_as_percent_of_the_mean_size": 32.3, "mean_absolute_difference_in_changes_between_members_as_percent_of_their_mean_size": 15.1}}}, {"quantity": "the barrier, as the rise from the reactants to the highest of them, the top and the products, in eV", "methods_and_checks": ["Plane-wave PAW DFT. rev-vdW-DF2 made the structures and vibrations, from starts that learned potentials proposed, and r²SCAN+rVV10, optB88-vdW and RPBE are single points on those structures. optB88-vdW is close kin to rev-vdW-DF2, so their agreement shows little, and RPBE has no dispersion, so it binds large fragments too weakly. A star marks what is adsorbed. Each fragment is alone in its cell on a clean face, where a film that grows is crowded and rough. Energies are electronic, with no zero-point energy unless they say so. Against 15 barriers of small molecules on Ru, Rh, Ir and NiAl, derived from measurements (three are those of functionals that match molecular beams, one of them RPBE), the mean absolute error was 0.41 eV (46% of the mean size) in rev-vdW-DF2, 0.50 (55%) in r²SCAN+rVV10, 0.35 (39%) in optB88-vdW and 0.16 (18%) in RPBE. On average rev-vdW-DF2 put the 7 from the gas 0.56 eV (77%) too low, the 5 splittings on the surface 0.29 eV (31%) too low and the 3 recombinations 0.28 eV (22%) too high. In rev-vdW-DF2, 29 differences between them of over 0.2 eV (0.87 on average) were 58% off, and 86% had the right sign. So rev-vdW-DF2 missed our pass mark (0.2 eV and 25%, with differences under 50% off and 85% right in sign). RPBE met it. Trends between faces are barely tested. No measured case had a halogen, a precursor or a large ligand, or was on Mo or a silicide. In all 26 whole reactions that were checked against tabulated enthalpies (of metal halides, carbonyls and RuO₄), all four methods put the way from the gaseous precursor to the film too far uphill, by a mean 1.6 to 1.9 eV a molecule (47% to 57% of the mean size). Their spread doesn't show this error, and how it's shared among the steps is unknown."], "members": [{"member": "Ir(100)", "rev-vdW-DF2": 0.49, "r²SCAN+rVV10": 0.48, "optB88-vdW": 0.49, "RPBE": 0.63}, {"member": "Ir(111)", "rev-vdW-DF2": 0.48, "r²SCAN+rVV10": 0.45, "optB88-vdW": 0.52, "RPBE": 0.73}, {"member": "Ir(211)", "rev-vdW-DF2": 0.45, "r²SCAN+rVV10": 0.46, "optB88-vdW": 0.46, "RPBE": 0.52}, {"member": "IrAl(110)", "rev-vdW-DF2": 0.66, "r²SCAN+rVV10": 0.62, "optB88-vdW": 0.73, "RPBE": 0.85}, {"member": "IrSi(011)", "rev-vdW-DF2": 1.49, "r²SCAN+rVV10": 1.62, "optB88-vdW": 1.48, "RPBE": 1.63}], "agreement": {"margin": 0.05, "all methods but RPBE": {"on_each_member's_sign": {"agree": 5, "disagree": 0}, "on_each_pair's_order": {"agree": 7, "disagree": 0, "too_close_to_tell": 3}}, "all methods": {"on_each_member's_sign": {"agree": 5, "disagree": 0}, "on_each_pair's_order": {"agree": 7, "disagree": 0, "too_close_to_tell": 3}}, "r²SCAN+rVV10 against rev-vdW-DF2": {"on_each_member's_sign": {"agree": 5, "disagree": 0}, "on_each_pair's_order": {"agree": 7, "disagree": 0, "too_close_to_tell": 3}, "mean_difference": 0.012, "mean_absolute_difference_as_percent_of_the_mean_size": 6.2, "mean_absolute_difference_in_changes_between_members_as_percent_of_their_mean_size": 16.8}, "optB88-vdW against rev-vdW-DF2": {"on_each_member's_sign": {"agree": 5, "disagree": 0}, "on_each_pair's_order": {"agree": 7, "disagree": 0, "too_close_to_tell": 3}, "mean_difference": 0.022, "mean_absolute_difference_as_percent_of_the_mean_size": 3.6, "mean_absolute_difference_in_changes_between_members_as_percent_of_their_mean_size": 8.8}, "RPBE against rev-vdW-DF2": {"on_each_member's_sign": {"agree": 5, "disagree": 0}, "on_each_pair's_order": {"agree": 7, "disagree": 0, "too_close_to_tell": 3}, "mean_difference": 0.158, "mean_absolute_difference_as_percent_of_the_mean_size": 22.1, "mean_absolute_difference_in_changes_between_members_as_percent_of_their_mean_size": 18.1}}}]}